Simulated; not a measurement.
{"subject": "Diffusion of one Ir adatom on bare Si(100), with buckled dimers (p(2×2))", "series": ["Adatoms on bare Si(100), with buckled dimers (p(2×2)), in which the adatom changes", "Ir adatoms on bare faces of compounds and semiconductors, in which the substrate changes"], "substrate": "The cell has H₁₆Si₅₆ and one adatom, in 10.87 × 10.87 Å at 90°, and is 24.7 Å high. The slab was cut from the bulk crystal, with 7 atomic layers and an H-capped back. The lowest 2 layers and their H are held. Its lattice constants are r²SCAN+rVV10's. The p(2×2) buckling stands in for the real face's closely related c(4×2). The clean slab was relaxed in each semilocal method, also from one random shake, which found nothing lower by over 0.02 eV.", "method": {"r²SCAN+rVV10": "Plane-wave PAW in the DFT code, with a cutoff of 570 eV (the middle of a smooth one), 2 × 2 k-points shifted off Γ, Gaussian smearing of 0.01 eV extrapolated to zero, and a dipole correction. Spin is collinear, with a free moment. Each site and saddle is converged to 0.03 eV/Å on DFT's own forces, and each saddle's DFT curvature along its path is negative or nearly zero, unless a doubt says otherwise. Forces had an SCF tolerance of 1e-6 eV an atom, which is looser than the default. Each energy had the default, and the program's search for lower electronic states.", "rev-vdW-DF2": "Converged in the same way in the same cell, with a cutoff of 510 eV. r²SCAN+rVV10's points didn't give its barriers, so it had a search of its own, from those paths.", "PBEsol": "Converged in the same way in the same cell, with a cutoff of 510 eV. Its points began at r²SCAN+rVV10's, and it had no search of its own for other sites or paths.", "HSE06+D3(BJ)": "Single points on r²SCAN+rVV10's structures, at 510 eV, with the search for lower electronic states. D3 has its published weights, under which its coefficients can jump along a path, so the barriers are HSE06's without it. Only each route's highest saddle was repeated.", "search": "The learned potential PET-MAD-S v1.6.0, corrected to this case's 503 r²SCAN+rVV10 points, proposed the structures. From 17 unlike places it found 37 sites and traced 222 paths between sites. Exchange with the surface's atoms isn't covered. Every energy here is DFT's, but which sites a saddle joins, and the stability of each point in other directions, rest on that corrected potential. One more round let routes stop at minima beneath the surface that lie above the lowest site, and gave no clearly lower route on the corrected potential.", "left_out": "The energies have no zero-point or thermal part, and no spin–orbit coupling. The cell is neutral, and the surface has no defects but those named."}, "known_errors": ["Against 87 measured barriers on flat faces, mostly of metals, r²SCAN+rVV10's median error is 26% (0.08 eV), more often too high than too low, which misses our mark of 20%. Between cases that share an adatom or a substrate and differ by over 0.1 eV, it has the right order in 169 of 186 pairs, with a mean error of 47% of the mean difference. The measurements have errors too, and those of different laboratories sometimes differ severalfold. Only 9 of them aren't on metals (Ge(001), Si(001), TiO2(110), graphene), and there the median error is 31% (0.09 eV), or 26% in PBEsol.", "Against 26 measured adsorption energies of metal atoms, nearly all on metals, r²SCAN+rVV10's median error is 26% (0.53 eV; always guessing the measured median gives 15%), and it binds too strongly in 21. That misses our mark of 10%.", "A harder search from other starts, begun on another potential, was made for 19 random cases of this sort (4 slower ones, on the less symmetric faces above all, had not ended, and may do worse). It changed 1 of 18 barriers by over 0.03 eV (+0.12 eV), and 3 more had a value in only one of the searches. Rearranged structures are only met by chance, and it met one over 0.1 eV below the usual search's lowest in 4 of those cases. In one its lowest site was 0.1 eV (3%) lower.", "Thicker or wider slabs of this sort weren't tried with an adatom."], "meanings": "An adsorption energy is from the clean slab and the free atom, and is negative where the atom binds. A barrier for hopping is the highest saddle on the lowest route that was found from the adatom's lowest site to a copy of it, less that site's energy. A structure counts as rearranged, and not as a site, if an atom of the slab has left its place, or if the adatom lies over 2 Å below where it would touch the slab from above (by covalent radii).", "doubts": ["Some of these results are doubtful; see the notes after them."], "energies_eV": {"barrier for hopping, in the easiest direction": {"rev-vdW-DF2": 0.748}, "barrier for hopping, in any other direction": {"r²SCAN+rVV10": 0.749, "rev-vdW-DF2": 0.748, "PBEsol": 0.844, "HSE06": 0.617}, "adsorption energy": {"r²SCAN+rVV10": -6.2, "rev-vdW-DF2": -6.365, "PBEsol": -7.164, "HSE06+D3(BJ)": -5.714}, "adsorption energy in the rearranged structure": {"r²SCAN+rVV10": -7.405}}, "not_found": ["The barrier for hopping in the easiest direction isn't given in r²SCAN+rVV10, as an earlier round of the search had converged a lower route, and which is right wasn't settled.", "The barrier for hopping in the easiest direction isn't given in PBEsol, as an earlier round of the search had converged a lower route, and which is right wasn't settled.", "The barrier for hopping in the easiest direction isn't given in HSE06, as an earlier round of the search had converged a lower route, and which is right wasn't settled."], "agreement_between_methods": ["The adsorption energy spans 1.450 eV among these 4 methods, or 23% of their mean size.", "They agree on the sign of each energy that more than one of them gives."], "routes_in_r²SCAN+rVV10": {"barrier for hopping, in any other direction": "The route runs across the dimer rows. On the corrected potential the route has 9 moves, of 0.1, 3.5, 0.2, 0.1, 0.7, 0.7, 0.1, 0.2 and 3.3 Å, and advances by (5.4, -5.4) Å. A move of under 0.3 Å is the surface's own rearrangement, such as a dimer's flip."}, "sites_and_saddles_in_r²SCAN+rVV10": {"lowest site": {"nearest_neighbours_A": "1 Si at 2.32, 1 Si at 2.36, 1 Si at 2.40, 1 Si at 2.44, 1 Si at 2.52", "height_over_the_clean_slab's_outermost_atom_A": -0.69, "most_displaced_atom_of_the_slab": "Si, by 0.81 Å", "adatom's_Bader_charge_e": -1.27, "adatom's_Hirshfeld_moment_muB": 0.01, "cell's_moment_muB": 1.0, "highest_filled_and_lowest_empty_level_at_the_sampled_k_points_from_the_vacuum_eV": {"r²SCAN+rVV10": [-5.12, -4.63], "HSE06+D3(BJ)": [-5.22, -4.46]}, "atoms_around_the_adatom_A": "Ir 0.00 0.00 0.00; Si -0.55 -0.65 -2.16; Si -2.06 0.87 -0.75; Si 2.24 -0.85 0.24; Si 0.50 -2.27 -0.73; Si -0.69 2.32 0.70; Si 0.71 3.44 -0.86; Si 2.15 2.09 -2.13; Si 0.81 0.72 -3.52; Si 3.57 0.71 -0.88; Si -0.25 -3.97 0.73; Si -4.14 0.17 0.06"}, "saddle of the hop in the easiest direction, whose barrier isn't given": {"nearest_neighbours_A": "1 Si at 2.24, 1 Si at 2.25, 1 Si at 2.42, 1 Si at 2.44", "height_over_the_clean_slab's_outermost_atom_A": -0.65, "most_displaced_atom_of_the_slab": "Si, by 0.99 Å, with its neighbours 1 Si at 2.34, 1 Si at 2.37, 1 Si at 2.43, 1 Ir at 2.93 Å", "adatom's_Hirshfeld_moment_muB": 0.31, "cell's_moment_muB": 1.0, "highest_filled_and_lowest_empty_level_at_the_sampled_k_points_from_the_vacuum_eV": {"r²SCAN+rVV10": [-4.96, -4.72], "HSE06+D3(BJ)": [-5.01, -4.5]}, "adatom's_rough_share_of_the_motion_along_the_path": 0.5, "atoms_around_the_adatom_A": "Ir 0.00 0.00 0.00; Si -1.72 1.16 -0.86; Si 0.19 -0.57 -2.17; Si -0.06 2.36 0.56; Si 1.31 -2.03 -0.35; Si -2.83 -0.26 0.69; Si 3.54 -1.46 0.04; Si 1.45 3.53 -0.88; Si 1.52 0.80 -3.54; Si 0.53 -3.98 0.76; Si -1.25 -1.94 -3.44; Si 2.88 2.11 -2.10"}, "saddle of the hop in another direction": {"energy_over_the_lowest_site_eV": 0.749, "nearest_neighbours_A": "1 Si at 2.22, 1 Si at 2.32, 1 Si at 2.34", "height_over_the_clean_slab's_outermost_atom_A": 0.69, "most_displaced_atom_of_the_slab": "Si, by 0.50 Å", "adatom's_Hirshfeld_moment_muB": 0.13, "cell's_moment_muB": 1.0, "highest_filled_and_lowest_empty_level_at_the_sampled_k_points_from_the_vacuum_eV": {"r²SCAN+rVV10": [-5.09, -4.49], "HSE06+D3(BJ)": [-5.19, -4.33]}, "adatom's_rough_share_of_the_motion_along_the_path": 0.65, "atoms_around_the_adatom_A": "Ir 0.00 0.00 0.00; Si 1.76 1.25 -0.54; Si -0.36 0.38 -2.26; Si -1.36 -1.41 -1.28; Si 0.51 -2.72 -0.95; Si 3.35 -0.20 -1.42; Si 1.12 -0.77 -3.65; Si 2.41 -2.14 -2.20"}, "other site 1": {"energy_over_the_lowest_site_eV": 0.005, "nearest_neighbours_A": "1 Si at 2.20, 1 Si at 2.28, 1 Si at 2.36, 1 Si at 2.49", "height_over_the_clean_slab's_outermost_atom_A": 0.37, "most_displaced_atom_of_the_slab": "Si, by 0.97 Å, with its neighbours 1 Ir at 2.20 Å", "adatom's_Hirshfeld_moment_muB": 0.01, "cell's_moment_muB": 1.0, "highest_filled_and_lowest_empty_level_at_the_sampled_k_points_from_the_vacuum_eV": {"r²SCAN+rVV10": [-5.16, -4.6]}, "atoms_around_the_adatom_A": "Ir 0.00 0.00 0.00; Si 0.43 2.14 0.23; Si 2.10 -0.30 -0.85; Si -1.13 0.26 -2.06; Si -2.03 -1.30 -0.61; Si -0.35 -2.95 -0.79; Si 1.52 -2.23 -1.98; Si 0.25 -0.89 -3.49; Si 1.45 3.12 -1.80"}, "other site 2": {"energy_over_the_lowest_site_eV": 0.036, "nearest_neighbours_A": "1 Si at 2.33, 1 Si at 2.43, 3 Si at 2.44", "height_over_the_clean_slab's_outermost_atom_A": -0.68, "most_displaced_atom_of_the_slab": "Si, by 0.87 Å", "adatom's_Bader_charge_e": -1.15, "adatom's_Hirshfeld_moment_muB": -0.14, "cell's_moment_muB": 1.0, "highest_filled_and_lowest_empty_level_at_the_sampled_k_points_from_the_vacuum_eV": {"r²SCAN+rVV10": [-4.97, -4.6]}, "atoms_around_the_adatom_A": "Ir 0.00 0.00 0.00; Si -0.61 -0.61 -2.16; Si 0.58 -2.24 -0.76; Si -2.24 0.56 -0.76; Si -0.88 2.25 0.31; Si 2.26 -0.87 0.33; Si 0.68 3.47 -0.91; Si 3.48 0.69 -0.90; Si 0.75 0.75 -3.54; Si 2.12 2.12 -2.17; Si -0.25 -3.86 0.74; Si -3.86 -0.26 0.74"}, "rearranged structure": {"energy_over_the_lowest_site_eV": -1.205, "nearest_neighbours_A": "1 Si at 2.24, 1 Si at 2.28, 1 Si at 2.33, 1 Si at 2.35", "height_over_the_clean_slab's_outermost_atom_A": 0.01, "most_displaced_atom_of_the_slab": "Si, by 2.35 Å, with its neighbours 1 Ir at 2.28, 1 Si at 2.32 Å", "adatom's_Bader_charge_e": -2.0, "adatom's_Hirshfeld_moment_muB": 0.02, "cell's_moment_muB": 1.0, "highest_filled_and_lowest_empty_level_at_the_sampled_k_points_from_the_vacuum_eV": {"r²SCAN+rVV10": [-5.13, -4.67]}, "atoms_around_the_adatom_A": "Ir 0.00 0.00 0.00; Si 1.50 -1.59 -0.52; Si 0.92 1.83 1.00; Si 0.77 1.56 -1.54; Si -1.71 -0.77 -1.42; Si 2.16 0.40 -3.02; Si 2.65 2.63 -0.31; Si -0.57 -2.27 -2.95; Si -2.47 -2.91 -0.77; Si 3.49 -0.89 -1.52; Si 0.69 -3.61 -1.45; Si -0.56 3.13 -2.74"}}, "in_the_other_searches": {"rev-vdW-DF2": {"lowest site": {"nearest_neighbours_A": "1 Si at 2.21, 1 Si at 2.30, 1 Si at 2.38, 1 Si at 2.50", "size_of_the_adatom's_moment_muB": 0.02}, "saddle of the easiest hop": {"nearest_neighbours_A": "1 Si at 2.24, 1 Si at 2.33, 1 Si at 2.35", "size_of_the_adatom's_moment_muB": 0.13}}}, "clean_surface": {"band_edges_on_a_Γ_centred_2x2_mesh_from_the_vacuum_eV": {"r²SCAN+rVV10": [-5.36, -4.98], "HSE06+D3(BJ)": [-5.52, -4.79]}, "the_same_at_the_k_points_of_the_adatom's_runs,_which_can_miss_the_edges": {"r²SCAN+rVV10": [-5.35, -4.9], "HSE06+D3(BJ)": [-5.51, -4.7]}}, "free_atom": {"moment_muB": {"r²SCAN+rVV10": 3.0, "rev-vdW-DF2": 3.0, "PBEsol": 3.0, "HSE06+D3(BJ)": 3.0}}, "notes_on_the_results": {"doubts": ["The search in r²SCAN+rVV10 and rev-vdW-DF2 ended with a site or path that DFT hadn't converged and that might change a barrier.", "The search in r²SCAN+rVV10 and rev-vdW-DF2 stopped at its limit of paths or time, with rival routes untraced, so a barrier may be too high, and the direction that is called the easiest is only the easiest that was found.", "rev-vdW-DF2 converged on a lower saddle than the one given, which the search's last paths don't include, so it may have missed a lower route.", "rev-vdW-DF2 converged on a lower minimum than the one given, which the search's last paths don't include, so it may have missed a lower site.", "On the corrected potential, an endless route that avoids the lowest site has its top above that site by only 0.64 eV in rev-vdW-DF2. So diffusion over long distances may need less than the barrier here, which includes leaving that site.", "The search met a structure in which the atom has gone beneath the surface, or displaced or reacted with its atoms, and which is 1.21 eV lower in r²SCAN+rVV10. So any barriers are those of a metastable adatom, and the barrier to that structure, which wasn't calculated, may be lower.", "In r²SCAN+rVV10 and rev-vdW-DF2 a path between sites that is lower than the hop leads down into a rearranged structure, on the corrected potential. It wasn't counted as a hop, so the atom may well sink or react before it hops, and no rates are given.", "At the other site 2 an atom far from the adatom has moved by 0.8 Å, so its energy probably depends on the cell's size.", "For the lowest site, saddle of the hop in the easiest direction, saddle of the hop in another direction and clean slab, the program warned in HSE06+D3(BJ) that D3's coefficients switch near this geometry, which affects the adsorption energy."]}, "run_times": ["r²SCAN+rVV10 relaxation of a clean slab (72 atoms): 61 s on 16 vCPUs (AMD EPYC).", "search for sites and paths on the learned potential PET-MAD-S v1.6.0 (73 atoms): 1,775 s on 8 vCPUs (AMD EPYC).", "r²SCAN+rVV10 single points that steer the search in the DFT code, 89 runs (73 atoms): 50 to 723 s each on 16 vCPUs (AMD EPYC, AMD EPYC 9755, Intel Xeon, Intel Xeon 6975P-C, Intel Xeon Platinum 8488C).", "search for sites and paths on the learned potential PET-MAD-S v1.6.0, corrected to the DFT points so far, 32 runs (73 atoms): 1,515 to 8,924 s each on 16 vCPUs (AMD EPYC, Intel Xeon).", "r²SCAN+rVV10 points that settle a minimum, and its search for lower states, in the DFT code, 13 runs (73 atoms): 166 to 1,116 s each on 16 vCPUs (AMD EPYC, AMD EPYC 9755, Intel Xeon, Intel Xeon 6975P-C).", "r²SCAN+rVV10 points that settle a saddle, and its search for lower states, in the DFT code, 38 runs (73 atoms): 200 to 2,005 s each on 16 vCPUs (AMD EPYC, AMD EPYC 9755, Intel Xeon, Intel Xeon 6975P-C).", "r²SCAN+rVV10 single point of a clean slab, with the search for lower states, in the DFT code (72 atoms): 76 s on 16 vCPUs (AMD EPYC).", "r²SCAN+rVV10 states of a free atom in the DFT code (1 atoms): 242 s on 8 vCPUs (AMD EPYC).", "r²SCAN+rVV10 single point of a clean slab, for its band edges, in the DFT code (72 atoms): 7 s on one H100.", "r²SCAN+rVV10 single points for the adatom's vibrations in the DFT code, 3 runs (73 atoms): 253 to 324 s each on 16 vCPUs (AMD EPYC, Intel Xeon, Intel Xeon 6975P-C).", "rev-vdW-DF2 relaxation of a clean slab, 2 runs (72 atoms): 26 to 85 s each on 16 vCPUs (AMD EPYC).", "rev-vdW-DF2 single point of a clean slab, with the search for lower states, in the DFT code (72 atoms): 47 s on 16 vCPUs (AMD EPYC).", "rev-vdW-DF2 states of a free atom in the DFT code (1 atoms): 81 s on 8 vCPUs (AMD EPYC).", "rev-vdW-DF2 points that settle a minimum, and its search for lower states, in the DFT code, 7 runs (73 atoms): 125 to 469 s each on 16 vCPUs (AMD EPYC, AMD EPYC 9755, Intel Xeon, Intel Xeon 6975P-C).", "rev-vdW-DF2 points that settle a saddle, and its search for lower states, in the DFT code, 16 runs (73 atoms): 132 to 468 s each on 16 vCPUs (AMD EPYC, AMD EPYC 9755, Intel Xeon 6975P-C, Intel Xeon Platinum 8488C).", "rev-vdW-DF2 single points that steer the search in the DFT code, 41 runs (73 atoms): 80 to 189 s each on 16 vCPUs (AMD EPYC 9755, Intel Xeon 6975P-C, Intel Xeon Platinum 8124M).", "rev-vdW-DF2 single points that steer the search in the DFT code, 46 runs (73 atoms): 10 to 32 s each on one H100.", "rev-vdW-DF2 points that settle a saddle, and its search for lower states, in the DFT code, 18 runs (73 atoms): 31 to 105 s each on one H100.", "rev-vdW-DF2 points that settle a minimum, and its search for lower states, in the DFT code, 4 runs (73 atoms): 41 to 92 s each on one H100.", "PBEsol relaxation of a clean slab, 2 runs (72 atoms): 13 to 61 s each on 16 vCPUs (AMD EPYC).", "PBEsol single point of a clean slab, with the search for lower states, in the DFT code (72 atoms): 36 s on 16 vCPUs (AMD EPYC).", "PBEsol states of a free atom in the DFT code (1 atoms): 33 s on 8 vCPUs (AMD EPYC).", "PBEsol points that settle a minimum, and its search for lower states, in the DFT code, 3 runs (73 atoms): 161 to 431 s each on 16 vCPUs (AMD EPYC, Intel Xeon).", "PBEsol points that settle a saddle, and its search for lower states, in the DFT code, 6 runs (73 atoms): 100 to 251 s each on 16 vCPUs (AMD EPYC, Intel Xeon).", "HSE06+D3(BJ) single point of a clean slab, with the search for lower states, in the DFT code (72 atoms): 26 s on one H100.", "HSE06+D3(BJ) states of a free atom in the DFT code (1 atoms): 86 s on 8 vCPUs (AMD EPYC).", "HSE06+D3(BJ) single point of a clean slab, for its band edges, in the DFT code (72 atoms): 10 s on one H100.", "HSE06+D3(BJ) single points, with the search for lower states, in the DFT code (73 atoms): 66 s on one H100."]}